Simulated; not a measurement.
{"formula": "Na3Mg(CO3)2Cl", "space_group": "Fd-3", "property": "electronic permittivity and Born charges", "method": {"name": "HSE06 perturbation theory, with the ions held, on the structure from r²SCAN", "program": "dft", "known_error": "In our tests of HSE06 on 19 crystals without moments, the electronic permittivity was typically 2% from the measured one, and at worst 35% too low."}, "notes": ["The indices and the reflectance, at normal incidence, hold well below the gap and above the vibrations, and the polarisability is by Clausius and Mossotti's relation.", "Tensors have x along a and y in the plane of a and b, and a Born tensor is that of the atom at its site's listed position, with a row for each direction of the field.", "The structure's stability wasn't tested in HSE06.", "The remaining notes are on the crystal's structure and ground state.", "The gap in r²SCAN is typically 20 to 30% too narrow, by our tests."], "structure": {"origin_choice": 2, "cell": {"a": 14}, "sites": [["Na", "48f", 0.3981, 0.125, 0.125], ["Mg", "16c", 0, 0, 0], ["C", "32e", 0.2169, 0.2169, 0.2169], ["O", "96g", 0.014, 0.1046, 0.2711], ["Cl", "16d", 0.5, 0.5, 0.5]], "relaxed_in": "r²SCAN", "starting_structure": "a measured one from the Crystallography Open Database"}, "values": {"electronic_permittivity": 2.26, "refractive_index": 1.5, "principal_refractive_indices": [1.503, 1.503, 1.503], "birefringence": 0.0, "reflectance_below_the_gap": 0.04, "electronic_polarisability_Å3_per_formula_unit": 12.1, "electronic_permittivity_tensor": [[2.26, 0, 0], [0, 2.26, 0], [0, 0, 2.26]], "born_charges_e": [{"site": "Na", "mean": 1.1, "tensor": [[1.08, 0, 0], [0, 1.12, -0.01], [0, 0.06, 1.11]]}, {"site": "Mg", "mean": 2.26, "tensor": [[2.26, 0.1, 0.28], [0.28, 2.26, 0.1], [0.1, 0.28, 2.26]]}, {"site": "C", "mean": 2.14, "tensor": [[2.14, -0.94, -0.85], [-0.85, 2.14, -0.94], [-0.94, -0.85, 2.14]]}, {"site": "O", "mean": -1.47, "tensor": [[-1.04, 0.34, 0.12], [0.37, -1.92, -0.68], [0.11, -0.64, -1.45]]}, {"site": "Cl", "mean": -1.03, "tensor": [[-1.03, 0.02, 0.05], [0.05, -1.03, 0.02], [0.02, 0.05, -1.03]]}]}, "measured": ["The measured refractive index is 1.514, for visible light (quoted by Fleischer et al., U.S. Geological Survey Bulletin 1627, 1984).", "An index that is measured with visible or near-infrared light lies above its long-wavelength limit, and the more so the nearer the light is to the gap.", "Measured: refractive index 1.5144 (northupite, single crystal, at 589 nm, natural crystals, prism method).", "Measured: refractive index 1.518 (northupite, Tl line)."], "ground_state": {"method": "r²SCAN", "program": "dft", "energy_above_hull_meV_per_atom": 0, "magnetic_order": "none"}, "run_times": {"this_property": ["HSE06 single point (52 atoms, 4 k-points): 17 s on 16 vCPUs (AMD EPYC).", "HSE06 DFPT permittivity and Born charges with their ground state (52 atoms, 4 k-points, further k-points of its own for the field's response): 1.9 min on 16 vCPUs (Intel Xeon).", "Together these used 35 vCPU-minutes."]}}